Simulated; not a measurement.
{"formula": "Cs4KTl3Br8", "space_group": "R-3m", "property": "orbital make-up of the electronic states", "method": {"name": "r²SCAN+rVV10, with Löwdin's projections of the states", "program": "our DFT code", "known_error": "In our tests on 61 crystals, our DFT code and VASP agreed within 0.05 eV on a centre and 1 point on a share nine times in ten, but another choice of orbitals often changes a share by 10 to 60% of itself, and typically moves a centre by 0.1 eV, or by 0.3 for an early metal's d and 0.7 for a metal's p."}, "notes": ["Our DFT code projects the states on free atoms' orbitals, made orthogonal by Löwdin's method, and our own script averages over energy, so counts and shares are approximate.", "A shell's centre is the mean energy of the middle 80% of its filled states, over all its element's atoms, and its marks are the means around their 10% and 90% points. Its count includes its share of the bonds, so a formally empty shell has one too.", "Energies are from the valence-band top, and states are counted down to −17 eV. A shell may have gaps between its marks, so its centre is a mean and needn't be a level. Weight in a distant band can pull a mark far out, and the centre too.", "The shares of the highest filled and the lowest empty state are means over any states that are degenerate with them. Those within 0.3 eV can differ, since a flatter band nearby can outweigh that state.", "The rest of the states lies in shells that aren't named, such as most elements' outer s, or in no orbital, as between the atoms. Most metals' empty p shells aren't projected on, so their neighbours' counts and shares take in part of that weight.", "The empty d shell of Cs isn't projected on, so the other atoms' shares take in part of that weight.", "These states are calculated without spin–orbit coupling, which would split Br 4p, Cs 5p and Tl 6p.", "The remaining notes are on the crystal's structure and ground state.", "Without spin–orbit coupling, the gap in r²SCAN+rVV10 of a halide of Tl or Pb is typically about 10% too narrow.", "With spin–orbit coupling a gap in r²SCAN+rVV10 is usually too narrow, so it needn't be nearer the real one than the gap without."], "values": {"filled_shells": {"Cs 5p": {"electrons_per_atom": 6.0, "centre_eV": -7.09, "lower_mark_eV": -7.2, "upper_mark_eV": -7.0}, "K 3p": {"electrons_per_atom": 6.0, "centre_eV": -12.22, "lower_mark_eV": -12.3, "upper_mark_eV": -12.2}, "Tl 6s": {"electrons_per_atom": 2.0, "centre_eV": -3.28, "lower_mark_eV": -4.1, "upper_mark_eV": -0.1}, "Tl 6p": {"electrons_per_atom": 0.8, "centre_eV": null, "lower_mark_eV": null, "upper_mark_eV": -1.3}, "Br 4p": {"electrons_per_atom": 5.6, "centre_eV": -1.21, "lower_mark_eV": -2.1, "upper_mark_eV": -0.6}}, "shares_within_0.3_eV_of_the_valence_band_top_percent": {"Br 4p": 72, "Tl 6s": 25, "the rest": 3}, "shares_within_0.3_eV_of_the_conduction_band_bottom_percent": {"Tl 6p": 65, "Br 4p": 4, "the rest": 31}, "shares_of_the_highest_filled_state_percent": {"Br 4p": 72, "Tl 6s": 25, "the rest": 2}, "shares_of_the_lowest_empty_state_percent": {"Tl 6p": 63, "Br 4p": 3, "the rest": 35}}, "structure": {"cell": {"a": 9.743, "c": 23.927}, "sites": [["Cs", "3a", 0, 0, 0], ["Cs", "9e", 0.5, 0, 0], ["K", "3b", 0, 0, 0.5], ["Tl", "9d", 0.5, 0, 0.5], ["Br", "6c", 0, 0, 0.2421], ["Br", "18h", 0.1653, 0.8347, 0.5747]], "relaxed_in": "r²SCAN+rVV10", "starting_structure": "a calculated one from the Alexandria database"}, "ground_state": {"method": "r²SCAN+rVV10", "program": "our DFT code", "energy_above_hull_meV_per_atom": 43, "magnetic_order": "none"}, "notes_on_the_results": {"notes": ["Part of Tl 6p lies far down, among the s bands, which pull its lower mark down to −13.5 eV, and can pull its centre too, which comes out at −3.29 eV, so neither is given as a value.", "The highest energy at which Cs 5p holds most of the states is −6.93 eV, and the next band begins 2.80 eV above that. The highest energy at which K 3p holds most of the states is −12.18 eV, and the next band begins 2.45 eV above that."]}, "run_times": {"this_property": ["Our DFT code, r²SCAN+rVV10 single point with density of states (16 atoms, 4×4×4 k-mesh, 7×7×7 k-mesh for the density of states): 18 s on 16 vCPUs (AMD EPYC)."]}}